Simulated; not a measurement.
{"formula": "Rb2AgVS4", "space_group": "Fddd", "property": "the band gap in LAK, TASK, mTASK or HLE17, semilocal stand-ins for a hybrid", "method": {"name": "a meta-GGA made for gaps, starting from the crystal as relaxed in r²SCAN+rVV10", "program": "VASP 6.6.1", "settings": {"functional": "HLE17"}, "run_in": "HLE17", "in_general": "Each meta-GGA is self-consistent on the ground state's structure and magnetic order, without spin–orbit coupling. Against measured gaps, our mean signed errors for s–p semiconductors and for insulators over 4.5 eV were: TASK +0.1 and −0.5 eV, mTASK +0.4 and +0.5, LAK −0.2 and −2.4, HLE17 −0.3 and −1.7, and r²SCAN −0.6 and −2.5. All were low for oxides with empty d shells, and TASK averaged −0.7 in oxides and fluorides. VASP gives the levels, and our own scripts find the band edges. Any check in GPAW calls Libxc through a wrapper of our own for LAK and HLE17, and makes some of its PAW files afresh.", "caveats": ["HLE17's authors scaled its exchange and correlation empirically, partly to match semiconductors' measured band gaps, and this crystal may have been among those used."]}, "structure": {"origin_choice": 2, "cell": {"a": 5.784, "b": 13.261, "c": 22.892}, "sites": [["Rb", "16g", 0.125, 0.125, 0.4439], ["Ag", "8a", 0.125, 0.125, 0.125], ["V", "8b", 0.125, 0.125, 0.625], ["S", "32h", 0.0796, 0.2773, 0.9309]], "relaxed_in": "r²SCAN+rVV10", "starting_structure": "a measured one from the Crystallography Open Database"}, "values": {"band_gap_in_HLE17_in_eV": 1.51, "excess_of_the_least_direct_gap_over_the_band_gap_in_HLE17_in_eV": 0.12}, "notes_on_the_results": {"notes": ["Band gap in HLE17, by VASP, on the structure that r²SCAN+rVV10 gave: 1.51 eV, indirect, from a point near k = (0.49, 0, 0.04) to Γ. The least direct gap is 1.63 eV, at a point near k = (0.49, 0, 0.04). Here k is in the reciprocal axes of the conventional cell.", "Band gap in r²SCAN+rVV10 itself, by our DFT code in the ground state: 1.57 eV, indirect, from a point near k = (0.49, 0, 0.01) to Γ."]}, "run_times": {"this_calculation": ["VASP, HLE17 ground state and band-edge search (16 atoms, 20 k-points): 12 min on 16 vCPUs (AMD EPYC)."]}}